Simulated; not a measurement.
{"formula": "Cd3BeTe4", "space_group": "I-42m", "property": "band gap under pressure", "method": {"name": "r²SCAN+rVV10, from cells of slightly less and more volume with the shape and atoms relaxed, at 0 K", "program": "dft", "known_error": "In our tests of r²SCAN on nine mostly stiff crystals without moments, the gap's dE/d ln V was on average 1.0 eV from the measured one and its dE/dP 7 meV per GPa, though a soft crystal's error per GPa can be many times that."}, "notes": ["The slopes leave out spin–orbit coupling, which can change them.", "The remaining notes are on the crystal's structure and ground state.", "The gap in r²SCAN+rVV10 is typically 20 to 30% too narrow, by our tests.", "With spin–orbit coupling a gap in r²SCAN+rVV10 is usually too narrow, so it needn't be nearer the real one than the gap without."], "values": {"gap_slope_with_pressure_meV_per_GPa": 80.5, "gap_slope_with_log_volume_eV": -3.75, "least_direct_gap_slope_with_log_volume_eV": -3.75, "hydrostatic_bulk_modulus_GPa": 46.6}, "structure": {"cell": {"a": 6.305, "c": 12.496}, "sites": [["Cd", "2a", 0, 0, 0], ["Cd", "4d", 0, 0.5, 0.25], ["Be", "2b", 0, 0, 0.5], ["Te", "8i", 0.2248, 0.2248, 0.3857]], "relaxed_in": "r²SCAN+rVV10", "starting_structure": "a calculated one from the Alexandria database"}, "ground_state": {"method": "r²SCAN+rVV10", "program": "dft", "energy_above_hull_meV_per_atom": 15, "band_gap_eV": 1.68, "band_gap_with_spin_orbit_eV": 1.41, "magnetic_order": "none"}, "notes_on_the_results": {"notes": ["With 2% less and more volume (steps of 0.02 in ln V), and the shape and atoms relaxed, the pressure changes by +0.97 and −0.89 GPa, which is a bulk modulus of 46.6 GPa. Each 1% of volume changes a by 0.33% and c by 0.34%.", "The r²SCAN+rVV10 gap changes by +75 meV when squeezed and by −75 meV when stretched, so dE/d ln V is −3.75 eV and dE/dP is 80.5 meV per GPa.", "The gap stays direct, so the least direct gap has nearly the same slope."]}, "run_times": {"this_property": ["r²SCAN+rVV10 relaxation in a fixed cell, 5 runs (8 atoms, 147 k-points): from 7 s (1 step) to 13 s (3 steps) on 16 vCPUs (AMD EPYC), summing to 49 s.", "r²SCAN+rVV10 single point with band energies, 3 runs (8 atoms, 36 k-points, bands at 31 k-points): 17 to 19 s each on 4 vCPUs (AMD EPYC), summing to 53 s.", "Together these used 17 vCPU-minutes."]}}